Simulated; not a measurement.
{"title": "The residual resistivity of NiAl (CsCl type) with B on sites of Al, 2.8 for each 100 of all its sites, which is 6% of its Al sites", "composition, at.%": {"Ni": 50.0, "Al": 47.2, "B": 2.8}, "the perfect crystal": "NiAl (CsCl type), Pm-3m (221)", "series": ["The residual resistivity of NiAl (CsCl type) with B on sites of Al", "The residual resistivity of NiAl (CsCl type) with defects, about 3 for each 100 of all the crystal's sites", "The residual resistivity of aluminides with B on sites of Al, about 3 for each 100 of all the crystal's sites"], "method": "The Kubo–Greenwood formula, summed by our own script on the levels and velocities of plane-wave PAW DFT in VASP 6.6.1, in r²SCAN, PBEsol and LDA, all on structures that PBEsol relaxed at 520 eV on 2×2×2 k-points. Each method has one self-consistent run on each cell, on 8 other inequivalent k-points, at 400 eV, with a Gaussian smearing of 0.1 eV and the PBE PAW datasets B, Al and Ni. These cells have no spin, since PBEsol, begun with parallel moments, had kept none over 0.15 μB by the end of its relaxation, though its iterations can lose weak ones. A periodic cell conducts perfectly by itself, so each one's conductivity, as a mean over directions, was summed with an added scattering rate η of 0.1 to 0.5 eV (a Lorentzian's half width), and fitted to 1/(ρ + aη) + cη. The result is the cells' mean ρ, and the extrapolation is our own. The atoms are at rest, so it leaves out phonons, as well as grain boundaries, surfaces, spin–orbit coupling and localisation beyond the cell.", "structures found by": "Three supercells of different shapes each had 106 Ni and 106 Al sites. In each, 6 random Al atoms were replaced by B. Each cell was shaken and relaxed on the learned potential PET-MAD, and PBEsol then relaxed its atoms and its cell. The disorder is frozen in, and wasn't annealed. We didn't calculate whether the crystal would hold so much, or would hold it in this form, so a real film may instead have other defects, clusters or a second phase.", "our tests": "We compared about 680 of our results with about 3 defects for each 100 sites, in PBEsol, with the dilute limit by another method and program, which they needn't match exactly. In hosts with ample carriers, about 530 defects with no spin gave a median of 0.99 times that limit, with four fifths between 0.78 and 1.22 times, and all between 0.3 and 2.5. Another 70 weak scatterers, whose limit is under 5 µΩ·cm, gave 0.8 to 2.3 times, and 34 that were run with spin 0.2 to 1.9. In semimetals and other hosts with few carriers, 46 gave 0.1 to 3.3 times. That leaves out the cases that we call unresolved and ten whose guests lay in another place, and no larger amount was compared. The functionals share these errors, so their spread is no bound on them.", "lab check": "This method narrowly passed its lab check on crystals. r²SCAN (or PBEsol, for three with moments) was off by a factor of 1.32 on average, where our limit for passing is 1.35, against the measured residual resistivities of 21 crystals with 2 to 26% of vacancies or solutes. It gave 0.6 to 1.3 times the measured value, but 3.5 times for one nitride whose perfect crystal is unstable. It put in the right order all ten pairs that differ only in amount, and whose measured values differ by over 20%. None had interstitials or exchanged atoms, and none was of NiAl, TiN, Ru, Mo, Rh or Ir.", "doubts": ["Some of these results are doubtful; see the notes after them."], "results": {"r²SCAN": {"the residual resistivity, in µΩ·cm": 15.1, "the same from each cell alone, µΩ·cm": [14.8, 12.0, 18.4], "the same from η of 0.2 to 0.6 eV, µΩ·cm": 17.1, "the same for the perfect crystal, which should give zero, µΩ·cm": 0.3, "states at the Fermi level, per eV and atom": 0.37, "the perfect crystal's states there": 0.38}, "PBEsol": {"the residual resistivity, in µΩ·cm": 14.4, "the same from each cell alone, µΩ·cm": [14.2, 11.2, 17.9], "the same from η of 0.2 to 0.6 eV, µΩ·cm": 16.4, "the same for the perfect crystal, which should give zero, µΩ·cm": 0.3, "states at the Fermi level, per eV and atom": 0.38, "the perfect crystal's states there": 0.39}, "LDA": {"the residual resistivity, in µΩ·cm": 14.1, "the same from each cell alone, µΩ·cm": [13.8, 10.8, 17.8], "the same from η of 0.2 to 0.6 eV, µΩ·cm": 16.1, "the same for the perfect crystal, which should give zero, µΩ·cm": 0.3, "states at the Fermi level, per eV and atom": 0.38, "the perfect crystal's states there": 0.39}}, "the methods' range, as % of their mean": 7, "the resistivity over the number of defects for each 100 of all the sites, µΩ·cm": {"r²SCAN": 5.3, "PBEsol": 5.1, "LDA": 5.0}, "each element's rough share of the states at the Fermi level within the atoms' spheres, in r²SCAN, %": {"Ni": 91, "Al": 8, "B": 1}, "the relaxed cells, in PBEsol": {"density, g/cm³": 6.09, "the perfect crystal's density, g/cm³": 6.09, "swelling over the perfect crystal with as many sites, % by volume (unsure by 0.5 points or more)": -1.1, "the largest principal strain of any cell against the perfect crystal, at equal volumes, % (unsure by up to 2 points)": 0.4, "rms move of the atoms from their sites, Å": 0.15, "shortest and typical distance from an atom of the first element to the nearest of the second, Å": {"B–B": [3.24, 4.27], "B–Al": [2.43, 2.73], "B–Ni": [2.0, 2.11], "Al–Al": [2.69, 2.8], "Al–Ni": [2.29, 2.44], "Ni–Ni": [2.48, 2.79]}}, "the first cell": {"vectors, Å": [[-0.01, -11.375, 5.718], [2.866, -5.663, -11.391], [14.265, 2.841, 2.828]], "atoms, Å": [["B", 4.31, -7.04, -7.53], ["B", 6.87, -9.99, -4.0], ["B", 7.1, -9.96, 4.28], ["B", 7.56, -6.89, -4.67], ["B", 10.05, -4.25, -7.16], ["B", 1.4, -4.29, -4.29], ["Al", 4.37, -9.93, -7.02], ["Al", 4.29, -15.64, -4.25], ["Al", 4.32, -12.76, -4.25], ["Al", 4.26, -12.81, -1.39], ["Al", 4.22, -9.87, -4.3], ["Al", 4.24, -9.98, -1.36], ["Al", 4.28, -9.95, 1.47], ["Al", 4.22, -9.97, 4.29], ["Al", 4.17, -7.11, -4.12], ["Al", 4.3, -7.05, -1.43], ["Al", 4.3, -7.11, 1.5], ["Al", 4.28, -7.1, 4.34], ["Al", 4.24, -4.24, -7.08], ["Al", 4.44, -4.39, -4.26], ["Al", 4.3, -4.3, -1.48], ["Al", 4.27, -4.22, 1.46], ["Al", 7.15, -9.85, -7.06], ["Al", 4.28, -12.8, 1.45], ["Al", 4.29, -1.44, -1.46], ["Al", 4.33, -1.38, 1.42], ["Al", 7.17, -15.66, -4.22], ["Al", 7.2, -12.88, -4.23], ["Al", 7.16, -12.78, -1.44], ["Al", 7.13, -9.9, -1.4], ["Al", 7.11, -9.95, 1.4], ["Al", 7.17, -7.05, -7.06], ["Al", 7.13, -7.14, -1.39], ["Al", 7.1, -7.12, 1.49], ["Al", 7.09, -7.05, 4.31], ["Al", 9.94, -12.8, -4.24], ["Al", 7.03, -4.32, -7.09], ["Al", 7.16, -4.31, -4.37], ["Al", 7.09, -4.38, -1.52], ["Al", 7.12, -4.26, 1.45], ["Al", 10.0, -9.91, -7.11], ["Al", 7.16, -12.79, 1.42], ["Al", 7.13, -1.49, -1.44], ["Al", 7.13, -1.38, 1.39], ["Al", 10.06, -7.11, -7.15], ["Al", 9.98, -4.25, -9.97], ["Al", 9.92, -12.7, -1.46], ["Al", 9.97, -9.85, -4.27], ["Al", 9.91, -9.89, -1.49], ["Al", 9.96, -9.95, 1.46], ["Al", 10.01, -9.94, 4.28], ["Al", 10.03, -7.1, -4.3], ["Al", 9.93, -7.14, -1.47], ["Al", 9.97, -7.12, 1.48], ["Al", 9.96, -7.14, 4.29], ["Al", 12.77, -12.83, -4.27], ["Al", 10.01, -4.24, -4.24], ["Al", 9.94, -4.29, -1.43], ["Al", 9.98, -4.27, 1.43], ["Al", 9.99, -4.25, 4.28], ["Al", 9.95, -1.41, -4.29], ["Al", 9.92, -1.41, -1.44], ["Al", 9.92, -1.37, 1.4], ["Al", 12.86, -7.05, -7.13], ["Al", 9.92, 1.43, 1.4], ["Al", 12.8, -12.8, -1.43], ["Al", 12.86, -9.93, -4.28], ["Al", 12.84, -9.95, -1.42], ["Al", 12.84, -9.98, 1.45], ["Al", 12.87, -10.0, 4.29], ["Al", 12.83, -7.05, -4.3], ["Al", 12.83, -7.1, -1.39], ["Al", 12.83, -7.1, 1.43], ["Al", 12.84, -7.1, 4.28], ["Al", 12.83, -7.11, 7.11], ["Al", 12.9, -4.23, -7.14], ["Al", 12.82, -4.21, -4.28], ["Al", 12.82, -4.23, -1.42], ["Al", 12.84, -4.24, 1.4], ["Al", 12.83, -4.24, 4.3], ["Al", 15.69, -9.92, -4.27], ["Al", 12.82, -1.43, -4.3], ["Al", 12.78, -1.42, -1.43], ["Al", 12.86, -1.42, 1.39], ["Al", 12.86, -1.39, 4.3], ["Al", 12.87, 1.38, 1.37], ["Al", 15.72, -4.24, -7.13], ["Al", 15.71, -12.8, -1.44], ["Al", 15.67, -9.96, -1.42], ["Al", 15.69, -9.98, 1.45], ["Al", 1.43, -12.78, 1.45], ["Al", 15.79, -6.98, -4.21], ["Al", 15.7, -7.09, -1.43], ["Al", 1.41, -9.96, -1.37], ["Al", 1.42, -9.92, 1.45], ["Al", 1.43, -9.95, 4.29], ["Al", 15.67, -4.22, -4.25], ["Al", 15.72, -4.35, -1.48], ["Al", 1.42, -7.06, -1.41], ["Al", 1.43, -7.06, 1.47], ["Al", 4.34, -12.74, -7.04], ["Al", 15.7, -1.41, -4.34], ["Al", 1.42, -4.26, -1.35], ["Al", 1.45, -4.25, 1.46], ["Al", 1.44, -1.46, -1.46], ["Al", 4.31, -7.08, -10.03], ["Ni", 2.89, -11.32, -8.46], ["Ni", 14.26, -8.54, 8.49], ["Ni", 2.87, -14.19, -5.68], ["Ni", 2.86, -14.2, -2.85], ["Ni", 2.83, -11.39, -5.66], ["Ni", 2.85, -11.37, -2.84], ["Ni", 2.84, -11.39, 0.05], ["Ni", 2.84, -11.38, 2.86], ["Ni", 2.99, -8.41, -8.49], ["Ni", 3.36, -8.02, -6.06], ["Ni", 2.83, -8.56, -2.73], ["Ni", 2.86, -8.48, 0.05], ["Ni", 2.84, -8.5, 2.88], ["Ni", 2.93, -5.74, -8.47], ["Ni", 2.68, -5.51, -5.51], ["Ni", 2.67, -5.54, -2.94], ["Ni", 2.9, -5.67, 0.01], ["Ni", 2.88, -5.65, 2.91], ["Ni", 2.77, -2.97, -5.55], ["Ni", 2.82, -2.97, -2.95], ["Ni", 2.9, -2.83, -0.02], ["Ni", 2.87, -0.03, 0.0], ["Ni", 5.74, -14.22, -5.64], ["Ni", 5.7, -14.22, -2.81], ["Ni", 5.9, -11.17, -5.47], ["Ni", 5.74, -11.31, -2.87], ["Ni", 5.71, -11.39, 0.01], ["Ni", 5.8, -11.3, 2.95], ["Ni", 5.67, -8.41, -8.47], ["Ni", 6.14, -8.47, -5.2], ["Ni", 5.6, -8.63, -2.75], ["Ni", 5.68, -8.52, 0.02], ["Ni", 5.81, -8.67, 2.99], ["Ni", 5.78, -8.66, 5.59], ["Ni", 5.62, -5.76, -8.48], ["Ni", 5.28, -6.09, -5.95], ["Ni", 6.17, -6.23, -3.39], ["Ni", 5.69, -5.69, 0.07], ["Ni", 5.67, -5.64, 2.9], ["Ni", 5.73, -2.8, -5.69], ["Ni", 5.73, -2.83, -2.9], ["Ni", 5.71, -2.89, -0.03], ["Ni", 5.69, -2.78, 2.87], ["Ni", 5.81, 0.09, -0.15], ["Ni", 8.66, -14.4, -2.65], ["Ni", 8.53, -11.3, -5.64], ["Ni", 8.37, -11.12, -3.04], ["Ni", 8.55, -11.33, 0.01], ["Ni", 8.43, -11.27, 2.95], ["Ni", 8.61, -8.41, -5.74], ["Ni", 8.04, -8.43, -3.32], ["Ni", 8.56, -8.51, 0.08], ["Ni", 8.43, -8.62, 2.96], ["Ni", 8.4, -8.63, 5.57], ["Ni", 8.68, -5.6, -8.41], ["Ni", 8.76, -5.56, -5.82], ["Ni", 8.57, -5.78, -2.98], ["Ni", 8.53, -5.73, 0.03], ["Ni", 8.55, -5.68, 2.88], ["Ni", 8.64, -2.94, -5.8], ["Ni", 8.53, -2.88, -2.88], ["Ni", 8.53, -2.89, 0.0], ["Ni", 8.59, -2.83, 2.82], ["Ni", 8.42, 0.13, -0.17], ["Ni", 11.26, -14.3, -2.7], ["Ni", 11.39, -11.36, -5.66], ["Ni", 11.39, -11.33, -2.87], ["Ni", 11.37, -11.35, 0.0], ["Ni", 11.38, -11.39, 2.85], ["Ni", 11.43, -8.5, -5.7], ["Ni", 11.49, -8.5, -2.84], ["Ni", 11.36, -8.52, -0.01], ["Ni", 11.44, -8.55, 2.86], ["Ni", 11.42, -8.56, 5.72], ["Ni", 11.35, -5.56, -8.45], ["Ni", 11.35, -5.54, -5.81], ["Ni", 11.39, -5.69, -2.83], ["Ni", 11.39, -5.69, 0.01], ["Ni", 11.4, -5.69, 2.87], ["Ni", 11.39, -5.71, 5.71], ["Ni", 11.28, -2.92, -5.82], ["Ni", 11.38, -2.81, -2.85], ["Ni", 11.37, -2.82, 0.01], ["Ni", 11.41, -2.81, 2.83], ["Ni", 11.37, 0.0, 0.0], ["Ni", 11.42, 0.0, 2.8], ["Ni", 14.27, -14.2, -2.88], ["Ni", 14.25, -11.38, -2.86], ["Ni", 14.25, -11.39, -0.01], ["Ni", 14.39, -0.13, -2.76], ["Ni", 14.29, -8.45, -5.68], ["Ni", 14.29, -8.47, -2.86], ["Ni", 14.25, -8.55, 0.03], ["Ni", 14.26, -8.53, 2.87], ["Ni", 14.26, -8.53, 5.69], ["Ni", 14.27, -5.64, -5.67], ["Ni", 14.19, -5.67, -2.85], ["Ni", 14.29, -5.67, -0.01], ["Ni", 14.25, -5.64, 2.86], ["Ni", 14.27, -5.66, 5.71], ["Ni", 14.28, -2.82, -5.72], ["Ni", 14.35, -2.75, -2.76], ["Ni", 14.36, -2.76, -0.12], ["Ni", 14.25, -2.83, 2.88], ["Ni", 14.44, -0.18, -0.17], ["Ni", 14.27, -0.01, 2.87]]}, "notes_on_the_results": {"doubts": ["In the relaxation up to 6 of a cell's atoms on sites moved by over 0.6 Å, so many of its defects may have changed their form, and the name says only how they began."]}, "run_times": ["relaxations with the learned potential PET-MAD, and not DFT, 4 runs (212 atoms): 32 to 91 s each on 4 vCPUs (AMD EPYC).", "PBEsol test for moments, in VASP, 4 runs (212 atoms): 1,088 to 1,845 s each on 32 vCPUs (AMD EPYC).", "PBEsol relaxation, in VASP, 9 runs (212 atoms): 674 to 9,018 s each on 32 vCPUs (AMD EPYC, Intel Xeon).", "r²SCAN single point with optical matrix elements, in VASP, 6 runs (212 atoms): 2,749 to 4,909 s each on 32 vCPUs (AMD EPYC, Intel Xeon).", "PBEsol single point with optical matrix elements, in VASP, 6 runs (212 atoms): 1,290 to 2,258 s each on 32 vCPUs (AMD EPYC, Intel Xeon).", "LDA single point with optical matrix elements, in VASP, 6 runs (212 atoms): 933 to 2,278 s each on 32 vCPUs (AMD EPYC, Intel Xeon)."]}